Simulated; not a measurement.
{"formula": "Ti2PbC", "space_group": "P6_3/mmc", "property": "relaxed structure and formation energy", "method": {"name": "r²SCAN", "program": "dft", "known_error": "On alloys and other crystals with few anions or none in our tests, it missed measured formation enthalpies by 0.05 eV per atom and volumes by 1.5% on average. Its competing phases and elements may have used any of our builds. Put on one zero, their energies agreed within 0.13 meV per atom in nine of ten, but about one magnetic run in fifty ended in another state."}, "notes": ["A learned potential took the relaxation's first steps, and DFT finished it. No distortion of lower symmetry was looked for, except any that an order of spins or orbitals brings, so the crystal may be unstable against one.", "The values with spin–orbit coupling rest on a further run, with no atom moved. All the others leave it out.", "The hull is built from a list of measured and predicted phases of these elements, in the same method. Most of those were relaxed by a learned potential and then loosely by DFT, which in a few left the potential's cell as it was.", "In our tests the cohesive energies of 22 transition metals missed by 0.4 eV per atom on average, and a compound carries its elements' errors in proportion.", "Without spin–orbit coupling, which lowers free atoms of Tl, Pb, Bi and Po, the cohesive energy is too high.", "The states at the Fermi level are averaged over about 0.1 eV.", "The formation energy is relative to ω-Ti (lower in r²SCAN than its usual form), fcc Pb and graphite.", "Our list of phases has no other structure of this formula, so none was compared."], "values": {"formation_energy_eV_per_atom": -0.681, "energy_above_hull_meV_per_atom": 0, "cohesive_energy_eV_per_atom": 5.63, "band_gap_eV": 0.0, "states_at_fermi_level_per_eV_per_atom": 0.51, "unenhanced_sommerfeld_coefficient_mJ_per_K2_per_mol_of_atoms": 1.21, "density_g_per_cm3": 8.39, "volume_Å3_per_atom": 15.58, "magnetic_order": "none", "formation_energy_with_spin_orbit_eV_per_atom": -0.686, "band_gap_with_spin_orbit_eV": 0.0, "states_at_fermi_level_with_spin_orbit_per_eV_per_atom": 0.51, "dimensions_of_bonding": 3, "is_polar": false, "nearest_neighbours_Å": {"Ti–C": 2.15, "Ti–Pb": 3.04}, "neighbours": {"Ti": "3 C at 2.15 Å, 9 Ti (3 at 2.84 and 6 at 3.22 Å) and 3 Pb at 3.04 Å", "Pb": "6 Ti at 3.04 Å and 6 Pb at 3.22 Å [anticuboctahedron]", "C": "6 Ti at 2.15 Å [CTi₆ octahedron, angles 83 to 97°]"}, "lowest_mixture_of_other_formulas": [{"formula": "Ti3PbC2", "space_group": "P6_3/mmc", "share_of_atoms": 0.5, "formation_energy_eV_per_atom": -0.809, "structure_is_by_analogy": true}, {"formula": "Ti3PbC", "space_group": "Cmcm", "share_of_atoms": 0.417, "formation_energy_eV_per_atom": -0.583, "structure_is_from": "Alexandria"}, {"formula": "Pb", "share_of_atoms": 0.083}], "energy_above_that_mixture_meV_per_atom": -33}, "measured": ["Measured: density 8.55 g/cm³ (theoretical density from lattice parameters)."], "structure": {"cell": {"a": 3.216, "c": 13.919}, "sites": [["Ti", "4f", "1/3", "2/3", 0.5774], ["Pb", "2c", "1/3", "2/3", 0.25], ["C", "2a", 0, 0, 0]], "relaxed_in": "r²SCAN", "before_relaxation": {"source": "a calculated one from the Materials Project", "space_group": "P6_3/mmc", "cell": {"a": 3.219, "c": 13.869}, "sites": [["Ti", "4f", "1/3", "2/3", 0.5783], ["Pb", "2c", "1/3", "2/3", 0.25], ["C", "2a", 0, 0, 0]]}}, "notes_on_the_results": {"notes": ["Through its 3 C, Ti shares edges with 3 Ti, and corners with 9 Ti (Ti–C–Ti 97 to 180°). That count leaves out Pb.", "The relaxed crystal is itself among the listed phases, one from the Materials Project, and the Materials Project or the COD lists a sample in its space group.", "No lower state came from starting with parallel or opposed spins."]}, "run_times": {"relaxation_and_ground_state": ["r²SCAN single point, 12 runs: from 3 s (8 atoms, 432 k-points, light settings) to 24 s (16 atoms, 216 k-points, spin-polarised, light settings) on 4 vCPUs, summing to 2.2 min.", "r²SCAN relaxation (8 atoms, 432 k-points, 5 steps): 9 s on 4 vCPUs (Intel Xeon 6975P-C).", "r²SCAN single point with band energies (8 atoms, 432 k-points, bands at 150 k-points): 12 s on 4 vCPUs (Intel Xeon 6975P-C).", "r²SCAN single point with density of states (8 atoms, 243 k-points, 1,944-point k-mesh for the density of states): 12 s on 4 vCPUs (Intel Xeon 6975P-C).", "r²SCAN+SOC single point with density of states (8 atoms, 243 k-points, 1,944-point k-mesh for the density of states): 35 s on 4 vCPUs (Intel Xeon 6975P-C).", "Together these used 13 vCPU-minutes."]}}